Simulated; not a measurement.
{"formula": "Na6U2Mo4O21", "space_group": "P-1", "property": "band gap", "method": {"name": "HSE06, without phonons or spin–orbit coupling, but for the values that name the coupling", "program": "dft"}, "notes": ["The change that spin–orbit coupling makes to the gap is from HSE06 made self-consistent with it.", "HSE06's band edges weren't searched for again with the coupling, so its gap with that may really be narrower.", "Coordinates of k are in the reciprocal axes of the conventional cell."], "caution": "The crystal's structure or ground state is in some doubt; see the notes after the results.", "values": {"band_gap_eV": 4.09, "gap_type": "direct", "valence_top_at": "Γ", "conduction_bottom_at": "Γ", "least_direct_gap_eV": 4.09, "band_gap_with_spin_orbit_eV": 3.75, "gap_type_with_spin_orbit": "indirect, but nearly direct", "least_direct_gap_with_spin_orbit_eV": 3.76}, "structure": {"cell": {"a": 7.621, "b": 8.133, "c": 8.692, "alpha": 72.58, "beta": 79.51, "gamma": 65.31}, "sites": [["Na", "2i", 0.0473, 0.7589, 0.5096], ["Na", "2i", 0.2703, 0.0928, 0.1534], ["Na", "2i", 0.456, 0.3965, 0.8501], ["U", "2i", 0.2159, 0.9205, 0.8144], ["Mo", "2i", 0.0649, 0.5797, 0.1444], ["Mo", "2i", 0.44, 0.2522, 0.5169], ["O", "1a", 0, 0, 0], ["O", "2i", 0.0026, 0.2639, 0.7327], ["O", "2i", 0.0408, 0.9103, 0.7013], ["O", "2i", 0.1488, 0.3559, 0.2732], ["O", "2i", 0.1514, 0.3627, 0.9455], ["O", "2i", 0.2576, 0.6293, 0.0043], ["O", "2i", 0.2723, 0.4603, 0.5539], ["O", "2i", 0.3257, 0.0842, 0.572], ["O", "2i", 0.3855, 0.8169, 0.3461], ["O", "2i", 0.3989, 0.9256, 0.9231], ["O", "2i", 0.4518, 0.6978, 0.6871]], "relaxed_in": "r²SCAN", "starting_structure": "a measured one from the Crystallography Open Database"}, "ground_state": {"method": "r²SCAN", "program": "dft", "energy_above_hull_meV_per_atom": 0, "band_gap_eV": 2.47, "band_gap_with_spin_orbit_eV": 2.11, "magnetic_order": "none"}, "notes_on_the_results": {"notes": ["The conduction bands are as low at the zone-boundary point k = (0, 0.5, 0), to within 0.01 eV.", "A uranyl group also absorbs light from about 2.5 eV (Skrodzki et al., 2018, Sci. Rep. 8, 11629), by an excitation within the group, which a band gap leaves out.", "The remaining notes are on the crystal's structure and ground state.", "The ground state's band edges weren't searched for again with spin–orbit coupling, so its gap with that may be too wide."]}, "run_times": {"this_property": ["HSE06 single point with band energies (33 atoms, 3×3×3 k-mesh, bands at 8 k-points): 5.1 min on 32 vCPUs (AMD EPYC).", "HSE06 single point with band energies (33 atoms, 8 k-points, bands at 1 k-point): 1.8 min on 16 vCPUs (AMD EPYC).", "HSE06+SOC single point with band energies (33 atoms, 8 k-points, bands at 1 k-point): 14 min on 32 vCPUs (AMD EPYC).", "Together these used 11 vCPU-hours."]}}